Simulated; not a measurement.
{"formula": "Mg2Ga", "space_group": "Pnma", "property": "Bader charges", "method": {"name": "r²SCAN, with Bader's analysis of the density", "program": "our DFT code", "known_error": "In our tests on over 100 crystals, our DFT code's and VASP's mean charges of an element differed by 0.01 e in the median, and by about 0.3 e at most, in perchlorates, where our DFT code's match a calculation with all the electrons."}, "notes": ["A Bader charge is not an oxidation state: in a salt it's usually smaller, and in an alloy it also counts how the atoms share the space.", "Our own script averages the atoms' charges, and gives any maximum of the density on a bond between two like atoms of a non-metal or metalloid to those atoms.", "Electrons between the atoms, as in an electride, count as an atom's unless the density has a maximum there."], "values": {"mean_charges_e": {"Mg": 1.45, "Ga": -2.89}, "mean_basin_volumes_Å3": {"Mg": 7.8, "Ga": 43.8}}, "structure": {"cell": {"a": 7.835, "b": 3.387, "c": 8.945}, "sites": [["Mg", "4c", 0.0483, 0.25, 0.1495], ["Mg", "4c", 0.1217, 0.25, 0.588], ["Ga", "4c", 0.2552, 0.25, 0.8664]], "relaxed_in": "r²SCAN", "starting_structure": "a calculated one from the Alexandria database"}, "ground_state": {"method": "r²SCAN", "program": "our DFT code", "energy_above_hull_meV_per_atom": 12, "magnetic_order": "none"}, "notes_on_the_results": {"notes": ["The remaining notes are on the crystal's structure and ground state.", "The crystal lies 12 meV per atom above another structure of this formula, a measured one (COD 1523635) in space group P-62c."]}, "run_times": {"this_property": ["Our DFT code, r²SCAN single point with Bader charges (12 atoms, 400 k-points): 17 s on 16 vCPUs (Intel Xeon)."]}}